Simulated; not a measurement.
{"formula": "CuMgO2", "space_group": "I4_1/amd", "property": "refractive index and optical absorption", "method": {"name": "r²SCAN by independent particles, moved to HSE06's gap, without excitons, local fields, phonons or spin–orbit coupling", "program": "dft", "known_error": "We have no test on magnets, and in our tests on 54 other crystals with direct gaps over 1.2 eV, it missed the refractive index measured below the gap by 3% on average."}, "notes": ["The onsets share the error of HSE06's gap. In our tests on nine magnetic oxides of copper, HSE06's gap was always wider than the measured one, by 1.4 eV on average.", "Coordinates of k are in the reciprocal axes of the conventional cell.", "The remaining notes are on the crystal's structure and ground state.", "r²SCAN can choose the wrong magnetic order, or give one to a crystal that really has none."], "caution": "Some of these results are doubtful; see the notes after them.", "structure": {"origin_choice": 2, "cell": {"a": 5.673, "c": 9.656}, "sites": [["Cu", "8c", 0, 0, 0], ["Mg", "8d", 0, 0, 0.5], ["O", "16h", 0, 0.0132, 0.7201]], "relaxed_in": "r²SCAN", "starting_structure": "a calculated one from the Alexandria database"}, "values": {"refractive_index_at_long_wavelengths": 1.96, "electronic_permittivity": 3.84, "refractive_index_at_589_nm": 2.02, "refractive_index_at_589_nm_by_polarisation": {"across c": 2.09, "along c": 1.86}, "birefringence_at_long_wavelengths": 0.199, "birefringence_at_589_nm": 0.233, "abbe_number": 22, "onset_of_direct_absorption_at_1_per_μm_eV": 3.93, "onset_above_band_gap_eV": 0.27, "onset_of_direct_absorption_at_10_per_μm_eV": 3.96, "direct_absorption_at_589_nm_per_μm": 0, "efficiency_of_an_ideal_solar_cell_0.5_μm_thick_by_direct_absorption_percent": 0.1}, "ground_state": {"method": "r²SCAN", "program": "dft", "energy_above_hull_meV_per_atom": 56, "magnetic_order": "antiferromagnetic"}, "notes_on_the_results": {"notes": ["Every transition is moved up by 2.24 eV, which makes the least direct gap 3.93 eV, as in HSE06. The band gap in HSE06 is 3.66 eV, and without phonons nothing is absorbed between the two.", "The transition across r²SCAN's least direct gap, at a point near k = (0.37, 0.03, 0.06), is weak: its Kane energy 2|p|²/m is 0.04 eV, as a mean over polarisations (0.06 across c and 0.00 along c). No transition at that point up to 3.0 eV higher has a mean Kane energy of 1 eV. But absorption is strong just above that gap, so the transition across the least direct gap doesn't describe the edge.", "The polarisations' onsets lie close together: their spread, from where one reaches 1 per μm to where all do, is 0.01 eV.", "Up to 11 eV, the mean ε₂, smoothed by 0.1 eV, has 7 peaks, of which the lowest in energy and the most prominent are 3.9 at 4.2 eV, 2.2 at 5.3 eV, 3.1 at 6.4 eV and 2.8 at 8.8 eV.", "The shift exceeds the gap that it corrects, so the strength of the absorption near the edge is uncertain. Where that absorption is strong, the index is uncertain too, even at long wavelengths. In a magnet one shift for all transitions is crude, and those within an ion's own shell, which colour many such crystals, are missing.", "The remaining notes are on the crystal's structure and ground state.", "Another structure of this formula, one from the Materials Project in space group Cmme, lies 18 meV per atom below the crystal.", "Without a U, the gap in r²SCAN of a compound with moments on an open d shell can be several times too narrow."]}, "run_times": {"this_property": ["HSE06 single point with band energies (16 atoms, 75 k-points, bands at 7 k-points, spin-polarised): 47 s on 16 vCPUs (AMD EPYC).", "r²SCAN single point with independent-particle optics (16 atoms, 245 k-points, 121 bands, k·p interpolation between the k-points, spin-polarised): 29 s on 16 vCPUs (AMD EPYC).", "r²SCAN single point with independent-particle optics (16 atoms, 245 k-points, 1 k-point for the optics, 22 empty bands, spin-polarised): 33 s on 16 vCPUs (AMD EPYC).", "Together these used 29 vCPU-minutes."]}}